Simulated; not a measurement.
{"material": "amorphous SiO₂/largely crystalline HfO₂ with an oxide layer of Th, at 3.6×10¹⁴ cations/cm²", "family": "thinner and thicker dipole layers between amorphous silica and largely crystalline hafnia", "design": {"dopant": "Th", "codopant": null, "share": 50, "cations": 4}, "added_cations_1e14_per_cm2": {"Th": 3.63}, "method": "Learned potentials made this structure. NEP89 quenched the two films, and PET-MAD relaxed them, and then, with every mass set to 25 u, melted the middle of the stack at 5000 K, held it at 3200 K for 4.5 ps, cooled it to 1400 K in 9 ps and then to 100 K, and relaxed it. r²SCAN at 500 eV (PAW, Γ point, dipole correction) then relaxed it for up to 12 steps, towards 0.12 eV/Å. Atoms tagged 0 stayed where the potentials put them, and those tagged 2 moved as one body. The undoped stacks' and crystalline oxides' values were calculated beforehand in the DFT code, with the same PAW files. A threshold shift is the vacuum step of a blank, which is the same stack with a layer of HfO₂, less this stack's. The blank's layer has as many cations as this one. What HSE06 adds to the blank is taken from a blank with eight. No cell was tested for whether bonds still join the silica to the hafnia.", "check_against_measurements": "At this dose the method failed its check. With La, Al and Y, mean shifts from the blank were 0.165 V off, where predicting no shift gives 0.166, though the three came out in the measured order. From the stack with no layer, which wasn't the check's zero, they were 0.05 V off. The measured values were interpolated or scaled from other doses, and the other elements and quantities are unchecked at this one. No measured shift was compared for Th.", "limits": "There is no silicon channel, gate metal or fixed charge, and the layer was put at the interface by hand. The potentials have no explicit long-range electrostatics. PET-MAD's energies favour large dipoles more than r²SCAN's do, so it probably exaggerates differences between layers. The slab's free faces can set its gap. The melt's height is fixed by an assumed volume for each oxide, which the added thickness mostly repeats.", "note": "This is one small glass. Its step scatters from glass to glass by 0.6 to 1.2 V, depending on the layer, so only the mean of many is a prediction. A state's shares are as the DFT code divides it among the atoms, and another division would give other shares.", "zero_of_the_shifts": "The blank only adds HfO₂ to HfO₂, which should shift nothing, yet its vacuum step lies 0.21 ± 0.05 V from that of the stack with no layer, for an unknown cause. So the zero of these shifts is unsure by about that much, and those from the blank were mostly more negative than the measured ones.", "threshold_shift_of_all_cells_V": {"mean": -0.391, "standard_error": 0.071, "cells": 128, "mean_from_the_stack_with_no_layer": -0.178}, "r2SCAN": {"vacuum_step_hafnia_less_silica_eV": -2.132, "slab_gap_eV": 3.511, "highest_filled_state_shares": {"O": 0.94, "Si": 0.03, "Hf": 0.0, "Th": 0.03}, "lowest_empty_state_shares": {"O": 0.43, "Si": 0.0, "Hf": 0.57, "Th": 0.0}, "threshold_shift_V": 0.718, "largest_force_left_eV_per_angstrom": 0.084, "dopants": {"Th": {"effective_coordination_number": 5.56, "oxygen_bond_angstrom": 2.326, "share_of_its_oxygens_on_Si": 0.33, "share_of_its_oxygens_on_Hf": 0.76}}, "Si_O_Si_bridges": 40, "oxygens_on_one_Si": 16, "O_O_bonds": 0}, "structure_from_the_learned_potentials": {"cell_angstrom": [10.5, 10.5, 28.0], "elements": "O O O O O Si Si Si Si O Si Si O O O O O O O O Si Si O O Si Si O O O O Si O O Si Si O O Si O O Si Si Si Si O Si O O O O O O Si Si O O O Si O O O O O Si O O O O O Si O O Hf O Hf Hf Hf Hf O O O O O O O O O O O Hf O O O O O O O O O O O O O O Hf Hf Hf O O O O O Hf Hf Hf O O O O O Hf Hf Hf Hf Hf Hf O Hf O Hf Hf O O O O O Hf Hf O O Hf O O O O O O O Th Th O O Th O O Th", "tags": "011010011110010011100101011000111100001111111011100001110000000000111001221111211121211221222121121212211212212121211212122122221122111121222112111111111111", "positions_angstrom": [[1.5, 6.109, 8.512], [4.478, 1.202, 17.257], [9.744, 7.652, 12.421], [9.453, 1.032, 5.185], [9.83, 3.508, 15.037], [4.208, 8.184, 6.19], [9.647, 2.476, 5.98], [0.713, 3.379, 15.879], [9.779, 8.63, 11.097], [4.441, 0.146, 11.208], [8.054, 4.928, 9.321], [3.072, 6.487, 8.379], [7.533, 4.379, 7.882], [10.079, 7.47, 14.916], [8.498, 3.562, 5.567], [2.8, 2.696, 7.504], [2.508, 4.258, 11.083], [7.359, 2.783, 14.163], [6.114, 7.769, 11.582], [9.347, 2.106, 7.543], [7.524, 4.675, 6.295], [5.966, 2.083, 14.373], [7.769, 8.031, 7.624], [8.142, 5.928, 13.514], [6.704, 9.218, 7.654], [0.058, 6.708, 8.841], [7.15, 6.215, 9.789], [3.265, 4.152, 5.42], [8.193, 6.123, 5.911], [9.105, 8.671, 5.384], [3.981, 0.837, 12.608], [7.953, 9.022, 17.551], [9.09, 0.947, 9.664], [8.944, 7.313, 13.766], [9.963, 10.041, 5.697], [0.976, 9.902, 5.177], [5.645, 8.907, 6.469], [2.952, 1.328, 8.369], [6.675, 1.302, 10.242], [2.24, 6.562, 12.42], [6.898, 7.816, 10.184], [3.204, 5.751, 11.392], [8.139, 1.961, 10.547], [2.901, 2.713, 10.874], [10.331, 10.004, 11.689], [2.338, 2.895, 5.948], [8.719, 1.835, 12.024], [3.546, 6.482, 9.966], [8.297, 8.616, 10.439], [3.351, 7.867, 7.543], [0.69, 3.065, 5.815], [9.98, 10.101, 7.319], [4.397, 5.188, 6.058], [5.105, 1.17, 10.104], [6.069, 8.783, 9.125], [6.353, 3.31, 19.115], [5.934, 4.643, 5.855], [2.359, 10.478, 5.792], [3.961, 5.355, 7.626], [3.424, 9.337, 5.37], [2.252, 0.192, 7.424], [2.692, 1.472, 5.198], [4.458, 0.77, 8.633], [8.807, 7.499, 6.517], [10.143, 7.243, 7.38], [4.354, 6.725, 5.443], [0.196, 7.865, 9.973], [9.577, 5.498, 9.281], [8.054, 3.567, 10.21], [9.003, 0.622, 8.1], [7.481, 0.161, 7.671], [4.532, 5.475, 12.341], [3.91, 4.965, 22.394], [5.06, 3.214, 22.819], [7.575, 9.652, 15.607], [5.188, 3.239, 17.391], [0.132, 6.527, 16.727], [2.361, 8.481, 18.243], [10.31, 3.224, 22.823], [1.937, 6.538, 15.639], [5.664, 9.012, 16.412], [4.139, 7.712, 18.301], [2.618, 3.222, 22.77], [3.883, 4.777, 17.097], [5.38, 4.965, 21.005], [1.24, 3.172, 19.25], [0.391, 8.403, 17.512], [5.379, 8.467, 21.002], [10.306, 10.223, 22.818], [5.867, 6.81, 13.277], [7.864, 10.221, 22.768], [7.906, 8.471, 20.811], [5.381, 1.468, 21.0], [5.219, 1.808, 12.98], [2.615, 10.218, 22.765], [10.207, 10.315, 19.201], [8.85, 5.679, 16.381], [2.659, 1.474, 20.81], [6.193, 0.599, 15.085], [2.657, 8.472, 20.806], [3.736, 10.302, 13.825], [5.057, 10.217, 22.815], [5.054, 6.715, 22.818], [1.95, 3.538, 14.846], [7.907, 4.496, 14.986], [1.245, 10.224, 21.292], [4.043, 1.038, 19.232], [7.908, 4.97, 20.813], [10.306, 6.72, 22.819], [1.089, 10.125, 14.163], [7.863, 6.724, 22.768], [2.804, 9.161, 16.35], [6.498, 3.218, 21.293], [9.349, 8.564, 18.904], [1.248, 3.224, 21.294], [2.451, 10.368, 18.943], [4.265, 7.441, 14.209], [7.91, 1.473, 20.812], [1.751, 6.551, 18.933], [7.867, 3.221, 22.77], [2.457, 4.666, 18.601], [3.907, 8.466, 22.391], [9.158, 8.47, 22.396], [0.09, 1.676, 18.509], [6.494, 6.717, 21.294], [9.161, 4.97, 22.397], [2.613, 6.722, 22.761], [3.913, 1.467, 22.394], [0.918, 4.573, 17.07], [4.285, 10.3, 15.808], [6.496, 10.219, 21.293], [0.129, 8.472, 21.006], [3.788, 3.021, 18.933], [9.088, 2.78, 18.376], [0.789, 1.945, 16.661], [5.921, 5.308, 14.642], [9.161, 1.473, 22.397], [5.907, 8.421, 18.378], [0.131, 1.476, 21.006], [2.658, 4.967, 20.808], [1.243, 6.721, 21.29], [8.986, 0.24, 14.954], [9.603, 6.597, 18.682], [0.129, 4.971, 21.004], [2.174, 1.76, 9.751], [7.588, 8.223, 14.186], [4.468, 2.65, 10.439], [6.729, 6.784, 19.146], [3.597, 5.045, 14.75], [8.111, 4.772, 18.487], [4.862, 2.859, 15.3], [2.686, 1.83, 12.276], [10.274, 1.097, 13.368], [6.905, 4.0, 16.694], [5.697, 10.237, 19.239], [1.966, 8.199, 14.044]]}, "structure_after_r2SCAN": {"cell_angstrom": [10.5, 10.5, 28.0], "elements": "O O O O O Si Si Si Si O Si Si O O O O O O O O Si Si O O Si Si O O O O Si O O Si Si O O Si O O Si Si Si Si O Si O O O O O O Si Si O O O Si O O O O O Si O O O O O Si O O Hf O Hf Hf Hf Hf O O O O O O O O O O O Hf O O O O O O O O O O O O O O Hf Hf Hf O O O O O Hf Hf Hf O O O O O Hf Hf Hf Hf Hf Hf O Hf O Hf Hf O O O O O Hf Hf O O Hf O O O O O O O Th Th O O Th O O Th", "tags": "011010011110010011100101011000111100001111111011100001110000000000111001221111211121211221222121121212211212212121211212122122221122111121222112111111111111", "positions_angstrom": [[1.5, 6.109, 8.512], [4.471, 0.812, 17.187], [9.726, 7.511, 12.411], [9.453, 1.032, 5.185], [9.824, 3.179, 14.962], [4.208, 8.184, 6.19], [9.647, 2.476, 5.98], [0.698, 3.038, 15.806], [9.727, 8.529, 11.108], [4.406, 0.028, 11.136], [8.04, 4.901, 9.33], [3.072, 6.487, 8.379], [7.533, 4.379, 7.882], [10.056, 7.133, 14.881], [8.498, 3.562, 5.567], [2.8, 2.696, 7.504], [2.447, 4.145, 11.078], [7.366, 2.45, 14.227], [6.038, 7.681, 11.585], [9.347, 2.106, 7.543], [7.524, 4.675, 6.295], [5.96, 1.762, 14.361], [7.769, 8.031, 7.624], [8.213, 5.607, 13.434], [6.704, 9.218, 7.654], [0.047, 6.682, 8.831], [7.114, 6.174, 9.792], [3.265, 4.152, 5.42], [8.193, 6.123, 5.911], [9.105, 8.671, 5.384], [3.954, 0.653, 12.565], [7.92, 8.6, 17.519], [9.09, 0.932, 9.665], [8.932, 7.02, 13.714], [9.963, 10.041, 5.697], [0.976, 9.902, 5.177], [5.645, 8.907, 6.469], [2.952, 1.328, 8.369], [6.671, 1.248, 10.265], [2.186, 6.421, 12.389], [6.839, 7.765, 10.193], [3.159, 5.628, 11.362], [8.13, 1.93, 10.556], [2.883, 2.609, 10.897], [10.256, 9.897, 11.714], [2.338, 2.895, 5.948], [8.706, 1.797, 12.032], [3.527, 6.411, 9.973], [8.238, 8.543, 10.489], [3.351, 7.867, 7.543], [0.69, 3.065, 5.815], [9.98, 10.101, 7.319], [4.397, 5.188, 6.058], [5.103, 1.112, 10.109], [6.058, 8.757, 9.121], [6.306, 2.863, 19.056], [5.934, 4.643, 5.855], [2.359, 10.478, 5.792], [3.961, 5.355, 7.626], [3.424, 9.337, 5.37], [2.252, 0.192, 7.424], [2.692, 1.472, 5.198], [4.458, 0.77, 8.633], [8.807, 7.499, 6.517], [10.143, 7.243, 7.38], [4.354, 6.725, 5.443], [0.163, 7.832, 9.97], [9.561, 5.479, 9.279], [8.033, 3.537, 10.214], [9.003, 0.622, 8.1], [7.481, 0.161, 7.671], [4.488, 5.314, 12.291], [3.796, 4.506, 22.32], [4.946, 2.754, 22.745], [7.55, 9.317, 15.593], [5.132, 2.869, 17.356], [0.106, 6.14, 16.674], [2.34, 8.059, 18.096], [10.195, 2.764, 22.749], [1.923, 6.236, 15.64], [5.636, 8.65, 16.355], [4.108, 7.269, 18.148], [2.503, 2.762, 22.696], [3.807, 4.391, 17.068], [5.266, 4.506, 20.931], [1.133, 2.737, 19.174], [0.345, 8.004, 17.451], [5.265, 8.007, 20.928], [10.192, 9.763, 22.744], [5.786, 6.629, 13.228], [7.75, 9.762, 22.694], [7.792, 8.011, 20.737], [5.266, 1.009, 20.926], [5.234, 1.567, 12.95], [2.501, 9.759, 22.691], [10.252, 9.874, 19.152], [8.821, 5.299, 16.337], [2.545, 1.014, 20.736], [6.168, 0.253, 15.024], [2.543, 8.013, 20.732], [3.697, 10.08, 13.747], [4.943, 9.758, 22.741], [4.94, 6.256, 22.743], [1.956, 3.257, 14.814], [7.836, 4.231, 14.921], [1.131, 9.764, 21.218], [3.997, 0.617, 19.139], [7.794, 4.51, 20.739], [10.191, 6.26, 22.745], [1.059, 9.943, 14.143], [7.749, 6.264, 22.694], [2.759, 8.843, 16.25], [6.384, 2.758, 21.219], [9.327, 8.146, 18.855], [1.134, 2.764, 21.22], [2.478, 9.908, 18.829], [4.211, 7.228, 14.196], [7.795, 1.013, 20.738], [1.698, 6.132, 18.848], [7.753, 2.762, 22.696], [2.38, 4.239, 18.545], [3.793, 8.007, 22.317], [9.044, 8.011, 22.322], [0.042, 1.244, 18.38], [6.38, 6.258, 21.22], [9.047, 4.51, 22.323], [2.499, 6.263, 22.687], [3.799, 1.008, 22.32], [0.85, 4.186, 17.03], [4.276, 9.94, 15.712], [6.382, 9.759, 21.219], [0.015, 8.013, 20.932], [3.703, 2.606, 18.881], [9.01, 2.291, 18.241], [0.779, 1.59, 16.562], [5.914, 5.082, 14.556], [9.047, 1.013, 22.323], [5.875, 7.977, 18.288], [0.017, 1.017, 20.932], [2.544, 4.508, 20.734], [1.129, 6.262, 21.216], [8.944, -0.065, 15.018], [9.563, 6.184, 18.646], [0.015, 4.512, 20.93], [2.158, 1.702, 9.748], [7.576, 7.91, 14.157], [4.456, 2.575, 10.494], [6.646, 6.305, 19.069], [3.58, 4.799, 14.76], [8.085, 4.348, 18.431], [4.86, 2.544, 15.28], [2.691, 1.698, 12.283], [10.17, 0.92, 13.416], [6.791, 3.78, 16.665], [5.632, 9.776, 19.17], [1.837, 7.991, 14.03]]}, "run_times": ["melt and quench of 2 cells with the learned potential PET-MAD, 64 runs (156 atoms): 2,173 to 4,870 s each on 4 vCPUs (AMD EPYC, Intel Xeon).", "r²SCAN relaxation, 128 runs (156 atoms): 116 to 802 s each on 16 vCPUs (AMD EPYC, Intel Xeon).", "HSE06 single point, 4 runs (156 atoms): 356 to 681 s each on 16 vCPUs (AMD EPYC, Intel Xeon)."]}